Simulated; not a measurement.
{"formula": "Sn2P2Se6", "space_group": "P2_1/c", "property": "an insulator's band gap by Slater's half-occupation idea, a semilocal stand-in for GW", "method": {"name": "the DFT-1/2 method, starting from the crystal as relaxed in r²SCAN+rVV10", "program": "VASP 6.6.1; Quantum ESPRESSO 7.5 for the free atoms' tabulated potentials", "run_in": "PBEsol-1/2", "in_general": "Ferreira, Marques and Teles's method (2008) adds to PBEsol the change in an atom's potential on losing half an electron, cut off to give the widest gap. It is self-consistent, without spin–orbit coupling. Against Tran and Blaha's measured gaps (2017), ours average 0.3 eV too wide for 32 semiconductors (at worst 1.0), and too narrow for five wide-gap oxides (0.5), seven wide-gap halides (1.0), and copper(I) oxide and halides (0.9). Quantum ESPRESSO's atomic code gives that change in the potential, and VASP the levels. Our own scripts trim the change, add it to the PAW data, choose the shells and radii, and find the band edges.", "caveats": ["Its base functional and its rule for d shells were kept here partly because the alternatives overshot measured gaps further, and this crystal may have been among those compared."]}, "caution": "Some of these results are doubtful; see the notes after them.", "values": {"band_gap_in_PBEsol-1/2_in_eV": 2.08, "excess_of_the_least_direct_gap_over_the_band_gap_in_PBEsol-1/2_in_eV": 0.09}, "structure": {"cell": {"a": 6.852, "b": 7.673, "c": 11.909, "beta": 124.36}, "sites": [["Sn", "4e", 0.2482, 0.128, 0.2891], ["P", "4e", 0.1224, 0.6062, 0.0673], ["Se", "4e", 0.1048, 0.1881, 0.9412], ["Se", "4e", 0.2912, 0.6985, 0.9646], ["Se", "4e", 0.3783, 0.0065, 0.7669]], "relaxed_in": "r²SCAN+rVV10", "starting_structure": "a measured one from the Crystallography Open Database"}, "notes_on_the_results": {"notes": ["Band gap in PBEsol-1/2, by VASP, on the structure that r²SCAN+rVV10 gave: 2.08 eV, indirect, from a point near k = (0.17, 0.37, −0.29) to a point near k = (0.5, 0.2, 0). The least direct gap is 2.17 eV, at a point near k = (0.5, 0.2, 0). Here k is in the reciprocal axes of the conventional cell.", "In plain PBEsol, the valence top's projection on the atoms' orbitals is 68% Se p and 24% Sn s. Sn 5s held at least a quarter of the top at a later stage, once another shell had been corrected. Half an electron was taken from each of Se 4p and Sn 5s.", "The radii were scanned on a coarser k-mesh, where plain PBEsol gives a gap of 1.11 eV. Each shell was scanned with the other kept shells corrected. With Se 4p's potential cut off at 1.58, 1.85 and 2.16 Å, the gap is 2.02, 2.12 and 1.99 eV, against 1.22 without it, so 1.83 Å was taken, at the peak of a curve through those. With Sn 5s's potential cut off at 1.07, 1.25 and 1.46 Å, the gap is 2.08, 2.12 and 2.07 eV, against 1.92 without it, so 1.24 Å was taken, at the peak of a curve through those.", "With the correction, the projection is 65% Se p and 27% Sn s at the valence top, and 34% Sn p, 30% Se p and 18% P s at the conduction bottom. The tin and lead chalcogenides that we tested have such a top too, and their gaps came out too wide by about 0.6 eV or more, partly for want of spin–orbit coupling.", "Band gap in r²SCAN+rVV10 itself, by our DFT code in the ground state: 1.36 eV, indirect, from a point near k = (0, 0.3, 0) to a point near k = (0.42, 0.03, −0.76)."], "on_the_method": {"caveats": ["With the correction, the projection is 65% Se p and 27% Sn s at the valence top, and 34% Sn p, 30% Se p and 18% P s at the conduction bottom. The tin and lead chalcogenides that we tested have such a top too, and their gaps came out too wide by about 0.6 eV or more, partly for want of spin–orbit coupling."]}}, "run_times": {"this_calculation": ["VASP, PBEsol-1/2 ground state and band-edge search, with the coarser runs that choose the correction (20 atoms, 24 k-points): 22 min on 16 vCPUs (AMD EPYC)."]}}